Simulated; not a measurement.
{"formula": "Pd4Pt4Sb", "space_group": "I4/mmm", "property": "plasma frequency and Fermi velocity", "method": {"name": "r²SCAN", "program": "The DFT code and BoltzTraP2 26.3.1", "known_error": "In our tests on 28 metals, its plasma frequencies missed the measured ones by 13% in the median and were mostly too high, most of all in the magnets Fe and FeSn, at 1.7 and 2.6 times the measured."}, "notes": ["BoltzTraP2 interpolated the bands from 938 irreducible k-points. The sums over the Fermi surface are at 300 K, without spin–orbit coupling. The plasma frequency is Drude's, unscreened. All electrons are taken to have one mean free path λ, which isn't calculated. Correlations that make electrons heavier are left out."], "values": {"plasma_frequency_eV": 5.01, "rms_fermi_velocity_1e5_m_per_s": 4.01, "resistivity_times_mean_free_path_1e-16_ohm_m2": 9.08, "lowest_plasma_frequency_eV": 4.8, "highest_plasma_frequency_eV": 5.41, "resistivity_times_mean_free_path_along_best_axis_1e-16_ohm_m2": 7.79, "resistivity_times_mean_free_path_along_worst_axis_1e-16_ohm_m2": 9.89}, "structure": {"cell": {"a": 8.358, "c": 4.001}, "sites": [["Pd", "8h", 0.3339, 0.3339, 0], ["Pt", "8i", 0.334, 0, 0], ["Sb", "2a", 0, 0, 0]], "relaxed_in": "r²SCAN", "starting_structure": "a calculated one from the Alexandria database"}, "ground_state": {"method": "r²SCAN", "program": "dft", "energy_above_hull_meV_per_atom": 6, "magnetic_order": "none"}, "notes_on_the_results": {"notes": ["The plasma frequency is 4.80 eV in the ab plane and 5.41 along c, with a root mean square of 5.01. On their own k-mesh, these sums have 0.93 states per eV and atom at the Fermi level.", "The resistivity times λ is 9.89 × 10⁻¹⁶ Ω m² in the ab plane and 7.79 along c, with a harmonic mean of 9.08."]}, "run_times": {"this_property": ["r²SCAN single point with band energies, 2 runs (9 atoms, 320 k-points): 17 s (bands at 78 k-points) and 23 s (bands at 150 k-points) on 4 vCPUs (AMD EPYC).", "r²SCAN single point with band energies, 5 runs (9 atoms, 320 k-points): from 10 s to 17 s (both of those: bands at 320 k-points) on 16 vCPUs (AMD EPYC), summing to 69 s.", "BoltzTraP2, band interpolation and Boltzmann transport, 4 runs (9 atoms, 7 bands): from 9 s (78 irreducible k-points) to 13 s (938 irreducible k-points) on 4 vCPUs (AMD EPYC), summing to 40 s.", "Together these used 24 vCPU-minutes."]}}